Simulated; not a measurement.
{"formula": "Cs3V5O14", "space_group": "P31m", "property": "electric field gradients and quadrupole couplings", "method": {"name": "r²SCAN", "program": "dft", "known_error": "In our tests on 74 crystals, 83 quadrupole couplings of various elements lay typically 10% from the measured ones, and within 25% four times in five, though small ones can be far off."}, "notes": ["The gradients are for atoms at rest. Vzz is the tensor's principal value of largest size. A coupling is the size of eQVzz/h, for the isotope's tabulated quadrupole moment Q (Stone, IAEA, INDC(NDS)-0833, 2021). A site's number counts its element's sites in the structure's order.", "The remaining notes are on the crystal's structure and ground state.", "In our tests on thirteen oxides of pentavalent V, the gap in r²SCAN was from 13% narrower than the measured one to 30% wider, and more often wider."], "caution": "Some of these results are doubtful; see the notes after them.", "structure": {"cell": {"a": 8.666, "c": 5.889}, "sites": [["Cs", "3c", 0.3817, 0, 0], ["V", "2b", "1/3", "2/3", 0.4797], ["V", "3c", 0.7695, 0, 0.4974], ["O", "2b", "1/3", "2/3", 0.7556], ["O", "3c", 0.1667, 0, 0.4442], ["O", "3c", 0.7436, 0, 0.7663], ["O", "6d", 0.1691, 0.7087, 0.3783]], "relaxed_in": "r²SCAN", "starting_structure": "a guess, made by putting other elements into another crystal's structure, and relaxing or resizing it with learned potentials"}, "values": {"sites": {"Cs": {"Vzz_1e21_V_per_m2": 3.31, "asymmetry": 0.86, "isotope": "133Cs", "quadrupole_coupling_size_MHz": 0.274, "highest_NQR_line_MHz": 0.054}, "V1": {"Vzz_1e21_V_per_m2": -0.52, "asymmetry": 0.0, "Vzz_axis": "along c (towards a neighbouring O)", "isotope": "51V", "quadrupole_coupling_size_MHz": 0.657, "highest_NQR_line_MHz": 0.141}, "V2": {"Vzz_1e21_V_per_m2": 2.93, "asymmetry": 0.57, "Vzz_axis": "at 18° to its shortest bond (to O)", "isotope": "51V", "quadrupole_coupling_size_MHz": 3.68, "highest_NQR_line_MHz": 0.762}, "O1": {"Vzz_1e21_V_per_m2": 0.0}, "O2": {"Vzz_1e21_V_per_m2": 4.38, "asymmetry": 0.8, "isotope": "17O", "quadrupole_coupling_size_MHz": 2.71, "highest_NQR_line_MHz": 0.741}, "O3": {"Vzz_1e21_V_per_m2": -0.59, "asymmetry": 0.93, "isotope": "17O", "quadrupole_coupling_size_MHz": 0.363, "highest_NQR_line_MHz": 0.097}, "O4": {"Vzz_1e21_V_per_m2": 3.91, "asymmetry": 0.11, "isotope": "17O", "quadrupole_coupling_size_MHz": 2.42, "highest_NQR_line_MHz": 0.723}}}, "ground_state": {"method": "r²SCAN", "program": "dft", "energy_above_hull_meV_per_atom": 0, "magnetic_order": "none"}, "notes_on_the_results": {"notes": ["By Löwdin's projections, V1's d orbitals hold 3.28 electrons, and dxy + dx²−y² − (dxz + dyz)/2 − dz² is −0.10, with z along the axis of Vzz; V2's d orbitals hold 3.21 electrons, and dxy + dx²−y² − (dxz + dyz)/2 − dz² is −0.16, with z along the axis of Vzz. These counts move charge from anions to cations, so they compare only between sites with like neighbours, and to about 0.03 electron. A positive imbalance makes Vzz more positive, but uneven p orbitals, which aren't counted, often outweigh it.", "At O1, Vzz is under 0.005 in size, and is counted as zero.", "Where the asymmetry is near 1, Vzz's sign and axis say little."]}, "run_times": {"this_property": ["r²SCAN single point with electric field gradients (22 atoms, 175 k-points): 15 s on 16 vCPUs (Intel Xeon).", "r²SCAN single point (22 atoms, 175 k-points): 11 s on 16 vCPUs (AMD EPYC).", "Together these used 6.9 vCPU-minutes."]}}